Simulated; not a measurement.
{"formula": "Mg5Pd6Pt", "space_group": "Immm", "property": "Bader charges", "method": {"name": "r²SCAN, with Bader's analysis of the density", "program": "our DFT code", "known_error": "In our tests on over 100 crystals, our DFT code's and VASP's mean charges of an element differed by 0.01 e in the median, and by about 0.3 e at most, in perchlorates, where our DFT code's match a calculation with all the electrons."}, "notes": ["Sites are numbered by element in the order of the structure's list, and are given only where an element's atoms differ by 0.05 e or more.", "A Bader charge is not an oxidation state: in a salt it's usually smaller, and in an alloy it also counts how the atoms share the space.", "Our own script averages the atoms' charges, and gives any maximum of the density on a bond between two like atoms of a non-metal or metalloid to those atoms.", "Electrons between the atoms, as in an electride, count as an atom's unless the density has a maximum there.", "The values leave out spin–orbit coupling."], "values": {"mean_charges_e": {"Mg": 1.59, "Pd": -1.17, "Pt": -0.94}, "charges_of_unlike_sites_e": {"Pd1": -1.08, "Pd2": -1.21}, "mean_basin_volumes_Å3": {"Mg": 5.4, "Pd": 22.8, "Pt": 21.5}}, "structure": {"cell": {"a": 4.21, "b": 7.059, "c": 12.496}, "sites": [["Mg", "2a", 0, 0, 0], ["Mg", "4i", 0, 0, 0.3518], ["Mg", "4j", 0.5, 0, 0.1738], ["Pd", "4h", 0, 0.2728, 0.5], ["Pd", "8l", 0, 0.2386, 0.1683], ["Pt", "2d", 0.5, 0, 0.5]], "relaxed_in": "r²SCAN", "starting_structure": "a calculated one from the Alexandria database"}, "ground_state": {"method": "r²SCAN", "program": "our DFT code", "energy_above_hull_meV_per_atom": 27, "magnetic_order": "none"}, "run_times": {"this_property": ["Our DFT code, r²SCAN single point with Bader charges (12 atoms, 480 k-points): 39 s on 4 vCPUs (AMD EPYC)."]}}